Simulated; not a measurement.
{"material": "amorphous Si₂Ta₂O₉ on SiGe₃", "family": "amorphous insulators on silicon, germanium and other cubic channels", "design": {"channel": "SiGe3", "host": "Ta", "guest": "Si", "share": 0.5, "nitrogen": 0}, "what": "one cell of amorphous Si₂Ta₂O₉", "formula": "Ta16O72Si16", "method": "Quenched from the melt with the learned potential PET-MAD, which also gave the vibrations, and relaxed with its cell in r²SCAN (our DFT code). The gap with vibrations is from one snapshot, so its difference from the gap at rest is noisy. A gap is at Γ. It passes over one filled level for every 20 anions, and up to as many empty ones that are spread over fewer than ten atoms. The optical permittivity is from r²SCAN in VASP.", "check_against_measurements": {"summary": "This method failed its check, against internal photoemission from one group on 12 channels and photoemission from seven groups on silicon. Between channels, a change in the insulator's conduction edge over the channel's valence edge was 0.68 eV off (root mean square), where 0.5 was allowed and predicting no change gives 0.70. A change of insulator was 0.69 eV off for electrons, against 0.64, and 0.87 for holes, against 0.92. Without silica, both were about twice as far off as predicting no change. Against internal photoemission, the conduction edges of insulators other than silica lay 0.5 eV too low on silicon, on average, and 0.5 eV too high on germanium. Barriers for holes were 0.7 eV too high on average, and Al₂O₃'s and HfO₂'s on silicon 0.9 to 2.3 eV too high. Nine of the alloy channels weren't compared, SiGe among them. The channel's gap, which the barrier for electrons subtracts, is unchecked, as are the density, the permittivity and the bonds.", "properties": {}}, "caveats": ["By our own rule, a cell is partly crystallised if its cations' strongest Bragg peak is over half a perfect crystal's. Glassy ones have 0.15 to 0.4 of it, and some lie between.", "The hybrid's gaps of these glasses can miss those of real films by about 2 eV either way. Silica's is 9.9 eV against a measured 8.9 (Afanas'ev and Stesmans, 2000)."], "quench_ps": 13.8, "partly_crystallised": false, "density_g_cm3": 4.736, "optical_permittivity_zz": 3.028, "gap_ev": {"r2scan": 4.08, "hse06": 5.198, "dielectric_dependent_pbe0": 6.752, "dielectric_dependent_pbe0_with_vibrations": 6.386}, "cations": {"Si": {"anions_around": 4.062, "median_bond_angstrom": 1.62}, "Ta": {"anions_around": 5.438, "median_bond_angstrom": 1.939}}, "largest_force_left_ev_angstrom": 0.018, "structure_from_learned_potential": {"lattice_angstrom": [[11.59, 0.0, 0.0], [0.0, 11.59, 0.0], [0.0, 0.0, 11.59]], "sites_fractional": [["O", 0.3712, 0.0682, 0.3828], ["Si", 0.4243, 0.4057, 0.1785], ["Ta", 0.4829, 0.063, 0.2534], ["O", 0.9763, 0.4734, 0.2153], ["Si", 0.4645, 0.6699, 0.8707], ["O", 0.2402, 0.6388, 0.9948], ["O", 0.8052, 0.17, 0.7984], ["Si", 0.5088, 0.4167, 0.9136], ["O", 0.1145, 0.4089, 0.6147], ["O", 0.6447, 0.4151, 0.8782], ["Ta", 0.0653, 0.2931, 0.5041], ["O", 0.3254, 0.183, 0.676], ["O", 0.6378, 0.7285, 0.179], ["O", 0.2957, 0.353, 0.1874], ["O", 0.1673, 0.0141, 0.5585], ["Ta", 0.7408, 0.1733, 0.1206], ["O", 0.1845, 0.1628, 0.9516], ["O", 0.353, 0.0867, 0.1407], ["Ta", 0.7259, 0.4191, 0.5654], ["O", 0.9029, 0.4024, 0.4799], ["O", 0.1019, 0.3945, 0.3687], ["Si", 0.8303, 0.0578, 0.8848], ["O", 0.1844, 0.5073, 0.8129], ["O", 0.7222, 0.9423, 0.1875], ["O", 0.2117, 0.2246, 0.4901], ["O", 0.9069, 0.1426, 0.1369], ["O", 0.1922, 0.5567, 0.2268], ["O", 0.4418, 0.5325, 0.8695], ["O", 0.953, 0.2969, 0.9304], ["O", 0.8295, 0.7183, 0.8763], ["Ta", 0.7044, 0.8115, 0.8306], ["Ta", 0.0335, 0.1844, 0.011], ["Ta", 0.4128, 0.9125, 0.7669], ["O", 0.6579, 0.4145, 0.4166], ["O", 0.1781, 0.8061, 0.4935], ["O", 0.7407, 0.0742, 0.9877], ["O", 0.762, 0.8574, 0.4032], ["Ta", 0.7992, 0.9103, 0.5569], ["O", 0.595, 0.6865, 0.8309], ["Si", 0.815, 0.8843, 0.2776], ["O", 0.5955, 0.1048, 0.3697], ["O", 0.0862, 0.2453, 0.1682], ["O", 0.4386, 0.7282, 0.9969], ["O", 0.7472, 0.805, 0.6638], ["O", 0.903, 0.9896, 0.2936], ["Ta", 0.4384, 0.3045, 0.6771], ["Si", 0.311, 0.7426, 0.055], ["O", 0.0294, 0.6261, 0.9351], ["O", 0.9641, 0.0635, 0.9249], ["Ta", 0.2571, 0.0316, 0.0281], ["Si", 0.6249, 0.859, 0.1253], ["O", 0.1312, 0.4416, 0.0273], ["Ta", 0.7658, 0.6288, 0.1982], ["Ta", 0.028, 0.0852, 0.262], ["O", 0.6473, 0.8531, 0.9894], ["Si", 0.1469, 0.551, 0.9404], ["O", 0.5141, 0.3354, 0.2595], ["O", 0.7269, 0.2058, 0.5519], ["Ta", 0.7985, 0.3508, 0.867], ["O", 0.0648, 0.6211, 0.4383], ["O", 0.4759, 0.401, 0.0477], ["O", 0.8528, 0.0459, 0.6285], ["O", 0.3468, 0.0051, 0.8829], ["O", 0.1152, 0.9758, 0.3498], ["Ta", 0.3082, 0.0947, 0.5359], ["Si", 0.3103, 0.6168, 0.2674], ["O", 0.5795, 0.1386, 0.1462], ["O", 0.8653, 0.495, 0.8591], ["Si", 0.8357, 0.185, 0.6508], ["O", 0.9663, 0.8896, 0.5152], ["O", 0.5089, 0.9151, 0.1899], ["Ta", 0.1347, 0.4061, 0.1902], ["Si", 0.6468, 0.3779, 0.2847], ["O", 0.4184, 0.5363, 0.2305], ["Si", 0.2093, 0.4893, 0.6763], ["Si", 0.0977, 0.9197, 0.48], ["Si", 0.8922, 0.6105, 0.9326], ["O", 0.0062, 0.1872, 0.3815], ["O", 0.3841, 0.7513, 0.7841], ["O", 0.7415, 0.5619, 0.6023], ["O", 0.3807, 0.9615, 0.6195], ["Si", 0.618, 0.1209, 0.5084], ["O", 0.3347, 0.4261, 0.6549], ["O", 0.6523, 0.9942, 0.5523], ["Ta", 0.9648, 0.5106, 0.374], ["O", 0.4979, 0.1767, 0.5606], ["O", 0.1117, 0.0364, 0.1144], ["O", 0.2976, 0.6386, 0.4042], ["O", 0.3217, 0.7344, 0.1936], ["Si", 0.1883, 0.6691, 0.4873], ["O", 0.7359, 0.2755, 0.2535], ["O", 0.8072, 0.9391, 0.826], ["O", 0.8265, 0.5914, 0.348], ["O", 0.4564, 0.3085, 0.838], ["O", 0.5766, 0.3801, 0.6366], ["O", 0.9677, 0.2215, 0.6137], ["O", 0.2532, 0.8669, 0.0316], ["O", 0.8346, 0.5916, 0.0582], ["O", 0.2125, 0.6138, 0.6129], ["O", 0.8619, 0.7692, 0.2163], ["O", 0.807, 0.3365, 0.697], ["O", 0.7501, 0.2956, 0.0204], ["O", 0.6744, 0.4911, 0.2062], ["O", 0.5669, 0.9186, 0.7813]]}, "structure_after_r2scan": {"lattice_angstrom": [[11.457, 0.267, 0.32], [0.267, 12.024, -0.215], [0.32, -0.215, 11.464]], "sites_fractional": [["O", 0.3732, 0.0657, 0.3863], ["Si", 0.4187, 0.4217, 0.1748], ["Ta", 0.491, 0.0501, 0.258], ["O", 0.9581, 0.5057, 0.23], ["Si", 0.4704, 0.673, 0.8643], ["O", 0.2313, 0.6517, 0.9817], ["O", 0.8069, 0.1659, 0.7987], ["Si", 0.5024, 0.4208, 0.9049], ["O", 0.1077, 0.4135, 0.609], ["O", 0.6415, 0.4013, 0.8749], ["Ta", 0.063, 0.2975, 0.4974], ["O", 0.3134, 0.1856, 0.6804], ["O", 0.6654, 0.7183, 0.1801], ["O", 0.2893, 0.3705, 0.1893], ["O", 0.164, 0.0143, 0.5646], ["Ta", 0.7406, 0.1786, 0.1258], ["O", 0.1878, 0.15, 0.9524], ["O", 0.3638, 0.0692, 0.1405], ["Ta", 0.721, 0.4161, 0.571], ["O", 0.8945, 0.4083, 0.4897], ["O", 0.0886, 0.4004, 0.3629], ["Si", 0.8325, 0.0552, 0.8824], ["O", 0.2051, 0.4962, 0.8062], ["O", 0.739, 0.9206, 0.1871], ["O", 0.2072, 0.2205, 0.4895], ["O", 0.9066, 0.1397, 0.1459], ["O", 0.1742, 0.5707, 0.2282], ["O", 0.4511, 0.5404, 0.8625], ["O", 0.9571, 0.2877, 0.9217], ["O", 0.8334, 0.7063, 0.861], ["Ta", 0.7123, 0.8085, 0.8296], ["Ta", 0.0316, 0.183, 0.011], ["Ta", 0.4202, 0.9046, 0.7584], ["O", 0.6508, 0.4264, 0.4245], ["O", 0.1798, 0.8054, 0.512], ["O", 0.7413, 0.0763, 0.9931], ["O", 0.7604, 0.8542, 0.4113], ["Ta", 0.801, 0.9111, 0.5611], ["O", 0.6039, 0.6905, 0.8278], ["Si", 0.8233, 0.8719, 0.2847], ["O", 0.6052, 0.0862, 0.3716], ["O", 0.0697, 0.2821, 0.14], ["O", 0.4327, 0.7306, 0.9933], ["O", 0.7585, 0.8013, 0.6599], ["O", 0.8962, 0.9826, 0.3074], ["Ta", 0.4306, 0.3011, 0.6718], ["Si", 0.2987, 0.7484, 0.0483], ["O", 0.0318, 0.6187, 0.8982], ["O", 0.9649, 0.0627, 0.9235], ["Ta", 0.2654, 0.0279, 0.0285], ["Si", 0.6417, 0.8425, 0.1313], ["O", 0.1315, 0.4637, 0.0244], ["Ta", 0.7965, 0.6192, 0.208], ["Ta", 0.0218, 0.0683, 0.2714], ["O", 0.6543, 0.8457, 0.9924], ["Si", 0.1525, 0.5564, 0.9279], ["O", 0.5129, 0.366, 0.2574], ["O", 0.7272, 0.1986, 0.5466], ["Ta", 0.8004, 0.3426, 0.8671], ["O", 0.0569, 0.6287, 0.4584], ["O", 0.469, 0.4073, 0.0409], ["O", 0.8583, 0.0469, 0.6228], ["O", 0.3579, 0.9978, 0.882], ["O", 0.1149, 0.9667, 0.3563], ["Ta", 0.3036, 0.0926, 0.5446], ["Si", 0.2922, 0.6285, 0.2595], ["O", 0.5793, 0.1389, 0.159], ["O", 0.8616, 0.4828, 0.8581], ["Si", 0.8343, 0.1811, 0.6457], ["O", 0.9691, 0.8844, 0.5178], ["O", 0.5221, 0.903, 0.1989], ["Ta", 0.1273, 0.4224, 0.1847], ["Si", 0.6463, 0.3939, 0.2886], ["O", 0.4059, 0.5527, 0.2123], ["Si", 0.2092, 0.4848, 0.6648], ["Si", 0.1015, 0.9172, 0.4889], ["Si", 0.895, 0.6011, 0.9168], ["O", 0.0134, 0.1912, 0.3685], ["O", 0.3921, 0.7508, 0.7766], ["O", 0.723, 0.549, 0.6298], ["O", 0.3846, 0.9646, 0.6172], ["Si", 0.6214, 0.1154, 0.5099], ["O", 0.3327, 0.4166, 0.6242], ["O", 0.6523, 0.9984, 0.5669], ["Ta", 0.9554, 0.5245, 0.3972], ["O", 0.4947, 0.1737, 0.5589], ["O", 0.1163, 0.0509, 0.1271], ["O", 0.2891, 0.6438, 0.3996], ["O", 0.2966, 0.7425, 0.189], ["Si", 0.1829, 0.6719, 0.4968], ["O", 0.7278, 0.2819, 0.2589], ["O", 0.8094, 0.9374, 0.8248], ["O", 0.8163, 0.6044, 0.3786], ["O", 0.4375, 0.3222, 0.834], ["O", 0.5719, 0.367, 0.6402], ["O", 0.9669, 0.2193, 0.6006], ["O", 0.2433, 0.8719, 0.0262], ["O", 0.8532, 0.5965, 0.0519], ["O", 0.2113, 0.6091, 0.6149], ["O", 0.8861, 0.7571, 0.2329], ["O", 0.8008, 0.3246, 0.6953], ["O", 0.7489, 0.2931, 0.0238], ["O", 0.6964, 0.4951, 0.2135], ["O", 0.5732, 0.9092, 0.7781]]}, "run_times": ["r²SCAN and HSE06 on the channel's crystal in our DFT code (8 atoms): 227 s on 16 vCPUs (AMD EPYC).", "melt, quench and vibrations of the glass with PET-MAD, 6 runs (104 atoms): 1,718 to 2,191 s each on 4 vCPUs (AMD EPYC).", "r²SCAN relaxation of the glass in our DFT code, 6 runs (104 atoms): 182 to 539 s each on 16 vCPUs (AMD EPYC, Intel Xeon).", "levels of the glass in our DFT code, once with HSE06 and twice with dielectric-dependent PBE0, 6 runs (104 atoms): 229 to 577 s each on 16 vCPUs (AMD EPYC, Intel Xeon).", "melt and quench of the insulator on the channel with PET-MAD, 10 runs (234 atoms): 808 to 2,080 s each on 16 vCPUs (AMD EPYC).", "r²SCAN relaxation of the stack in our DFT code, 10 runs (234 atoms): 269 to 484 s each on 16 vCPUs (AMD EPYC, Intel Xeon)."]}